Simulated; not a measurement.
{"formula": "Mg8NiIn5", "space_group": "I-4", "property": "orbital make-up of the electronic states", "method": {"name": "r²SCAN, with Löwdin's projections of the states", "program": "our DFT code", "known_error": "In our tests on 61 crystals, our DFT code and VASP agreed within 0.05 eV on a centre and 1 point on a share nine times in ten, but another choice of orbitals often changes a share by 10 to 60% of itself, and typically moves a centre by 0.1 eV, or by 0.3 for an early metal's d and 0.7 for a metal's p."}, "notes": ["Our DFT code projects the states on free atoms' orbitals, made orthogonal by Löwdin's method, and our own script averages over energy, so counts and shares are approximate.", "A shell's centre is the mean energy of the middle 80% of its filled states, over all its element's atoms, and its marks are the means around their 10% and 90% points. Its count includes its share of the bonds, so a formally empty shell has one too.", "Energies are from the Fermi level, and states are counted down to −12 eV, or −17 for In 5s and In 5p. A shell may have gaps between its marks, so its centre is a mean and needn't be a level. Weight in a distant band can pull a mark far out, and the centre too.", "Densities of states are of both spins, and are converged to about 5%, except beside narrow peaks and in dips. Those at the Fermi level are averaged over about 0.1 eV, so beside a steep edge they take in its tail.", "The rest of the states lies in shells that aren't named, such as most elements' outer s, or in no orbital, as between the atoms. Most metals' empty p shells aren't projected on, so their neighbours' counts and shares take in part of that weight.", "These states are calculated without spin–orbit coupling, which would split In 5p."], "values": {"filled_shells": {"Ni 3d": {"electrons_per_atom": 9.2, "centre_eV": -1.62, "lower_mark_eV": -2.2, "upper_mark_eV": -1.0}, "In 5s": {"electrons_per_atom": 1.6, "centre_eV": -5.3, "lower_mark_eV": -7.9, "upper_mark_eV": -1.5}, "In 5p": {"electrons_per_atom": 2.8, "centre_eV": -2.59, "lower_mark_eV": -6.1, "upper_mark_eV": -0.5}}, "states_at_the_fermi_level_per_eV_per_atom": 0.31, "mean_states_per_eV_per_atom_in_ranges_from_the_fermi_level": {"−1.5 to 0 eV": 0.54, "−0.3 to 0 eV": 0.33, "0 to 0.3 eV": 0.35, "0 to 1.5 eV": 0.38}, "shares_at_the_fermi_level_percent": {"In 5p": 53, "In 5s": 10, "Ni 3d": 5, "the rest": 32}, "states_at_the_fermi_level_per_eV_per_atom_of_its_element": {"Ni 3d": 0.22, "In 5s": 0.085, "In 5p": 0.47}}, "structure": {"cell": {"a": 8.436, "c": 8.847}, "sites": [["Mg", "8g", 0.0674, 0.1655, 0.2326], ["Mg", "8g", 0.0764, 0.2889, 0.9065], ["Ni", "2a", 0, 0, 0], ["In", "2c", 0, 0.5, 0.25], ["In", "8g", 0.0967, 0.2346, 0.5629]], "relaxed_in": "r²SCAN", "starting_structure": "a calculated one from the Alexandria database"}, "ground_state": {"method": "r²SCAN", "program": "our DFT code", "energy_above_hull_meV_per_atom": 89, "magnetic_order": "none"}, "notes_on_the_results": {"notes": ["Within 1.5 eV of the Fermi level the density of states, per eV and atom and averaged over about 0.1 eV, is highest (0.93) at −1.45 eV. It stays above half of that from −2.33 to −0.68 eV, which reaches beyond those 1.5 eV. Within 1.5 eV of the Fermi level it is lowest (0.30) at −0.05 eV."]}, "run_times": {"this_property": ["Our DFT code, r²SCAN single point with density of states (14 atoms, 6×6×6 k-mesh, 11×11×11 k-mesh for the density of states): 59 s on 16 vCPUs (AMD EPYC)."]}}